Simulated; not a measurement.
{"formula": "ZrNiGa", "space_group": "P-62m", "property": "surface energy and work function", "of": {"face": "(1 0 -1 0)", "terminations": ["ZrNiGa, with Ga at 1.53 Å beneath it as cut", "Ga, with Ni at 0.44 Å beneath it as cut"]}, "method": {"name": "r²SCAN on a slab", "program": "dft", "known_error": "In our r²SCAN tests, work functions were 0.2 eV too low on average and up to 0.7 (37 faces of 16 crystals), and five elements' mean surface energies within 21% of measurement; compounds' are untested."}, "notes": ["The slab has no spin, so any moment that Ni would take up at the face is left out.", "The surface stress is rough: in our test on one face of a metal, it went from 0.8 to 1.9 N/m with the mesh and the thickness.", "The slab's two sides differ, so its energy and stress are their means, and any pair of numbers is in the order of the terminations.", "The slab is bare and stoichiometric. A learned potential (PET-OMat) chose its cut and starting positions, from which r²SCAN relaxed it, with its middle held. A reconstruction may have been missed, and no other thickness was tried."], "values": {"mean_surface_energy_J_per_m2": 2.15, "work_function_eV": [4.31, 4.74], "mean_tensile_surface_stress_averaged_over_directions_N_per_m": 1.8, "outer_atoms_move_out_from_slab_middle_A": [{"Zr": -0.14, "Ni": -0.15, "Ga": 0.14}, {"Ga": 0.02}]}, "structure": {"cell": {"a": 6.851, "c": 3.442}, "sites": [["Zr", "3f", 0.4032, 0, 0], ["Ni", "1a", 0, 0, 0], ["Ni", "2d", "1/3", "2/3", 0.5], ["Ga", "3g", 0.7416, 0, 0.5]], "relaxed_in": "r²SCAN", "starting_structure": "a calculated one from the Materials Project", "slab": {"atoms": 27, "thickness_A": 17.8, "surface_cell": {"a": 3.44, "b": 6.85, "gamma": 90.0}}}, "ground_state": {"method": "r²SCAN", "program": "dft", "energy_above_hull_meV_per_atom": 0, "magnetic_order": "none"}, "notes_on_the_results": {"notes": ["The cut breaks 17.0 Zr–Ga (2.97 Å), 12.7 Ni–Ga (2.47 to 2.58 Å) and 12.7 Zr–Ni (2.70 to 2.76 Å) bonds per nm², for the two new faces together.", "Another cut of this face gives 2.2 J/m², as the mean of its two sides."]}, "run_times": {"this_property": ["The learned potential PET-OMat, first guess at the structure, which DFT may not use (9 atoms): 14 s on 4 vCPUs (Intel Xeon).", "The learned potential PET-OMat, screening and relaxations of candidate slabs, 3 runs (at most 112 atoms): from 21 s (1 face) to 2.9 min (10 faces) on 16 vCPUs (AMD EPYC), summing to 4.1 min.", "r²SCAN relaxation in a fixed cell, 4 runs (cell with vacuum): from 2.8 min (27 atoms, 36 k-points, 5 steps) to 16 min (45 atoms, 25 k-points, 6 steps) on 16 vCPUs, summing to 46 min.", "r²SCAN single point, 5 runs: from 42 s (27 atoms, 64 k-points, cell with vacuum) to 12 min (54 atoms, 64 k-points, cell with vacuum) on 16 vCPUs, summing to 23 min.", "r²SCAN single point, 3 runs (9 atoms): from 64 s (1,216 k-points) to 4.0 min (1,728 k-points) on 4 vCPUs (Intel Xeon), summing to 8.5 min.", "Together these used 20 vCPU-hours.", "These runs were for 4 cuts of its faces together."]}}